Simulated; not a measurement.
{"formula": "NaLi2NpBr6", "space_group": "R3", "property": "electric field gradients and quadrupole couplings", "method": {"name": "r²SCAN+U (U = 1 eV on Np)", "program": "dft", "known_error": "In our tests on 74 crystals, none a known magnet or with a U, 83 quadrupole couplings lay typically 10% from the measured ones, but small ones can be far off, and in four salts with nearly degenerate d orbitals Fe's Mössbauer splittings were mostly 1.6 to 3 times too large."}, "notes": ["The gradients are for atoms at rest. Vzz is the tensor's principal value of largest size. A coupling is the size of eQVzz/h, for the isotope's tabulated quadrupole moment Q (Stone, IAEA, INDC(NDS)-0833, 2021). A site's number counts its element's sites in the structure's order.", "Spin–orbit coupling is left out, which can move the gradients at and beside Np. In our tests it moved some heavy elements' by next to nothing, and Bi's in Bi₂Se₃ by over half.", "The gradients are those of the magnetic state, whose order, uneven filling of the orbitals or slight distortion can give a site a gradient or an asymmetry that the structure's symmetry forbids. Where it makes a site's atoms differ, the largest is given. An NQR line leaves out the hyperfine field of that order, which would split it.", "The remaining notes are on the crystal's structure and ground state.", "The ground state's moments on neptunium are the spins alone, without the orbital moments that spin–orbit coupling brings. The real moments on neptunium, and their order, may be quite different, or they may vanish.", "With spin–orbit coupling a gap in r²SCAN+U is usually too narrow, so it needn't be nearer the real one than the gap without.", "r²SCAN+U can choose the wrong magnetic order, or give one to a crystal that really has none."], "caution": "Some of these results are doubtful; see the notes after them.", "values": {"sites": {"Na": {"Vzz_1e21_V_per_m2": 0.152, "asymmetry": 0.0, "isotope": "23Na", "quadrupole_coupling_size_MHz": 0.382, "highest_NQR_line_MHz": 0.191}, "Li1": {"Vzz_1e21_V_per_m2": 0.009, "asymmetry": 0.0, "isotope": "7Li", "quadrupole_coupling_size_MHz": 0.0082, "highest_NQR_line_MHz": 0.0041}, "Li2": {"Vzz_1e21_V_per_m2": 0.013, "asymmetry": 0.0, "isotope": "7Li", "quadrupole_coupling_size_MHz": 0.012, "highest_NQR_line_MHz": 0.006}, "Np": {"Vzz_1e21_V_per_m2": null}, "Br1": {"Vzz_1e21_V_per_m2": -7.63, "asymmetry": 0.99, "isotope": "79Br", "quadrupole_coupling_size_MHz": 56.9, "highest_NQR_line_MHz": 32.8}, "Br2": {"Vzz_1e21_V_per_m2": -6.96, "asymmetry": 0.52, "Vzz_axis": "at 76° to its shortest bond (to Li)", "isotope": "79Br", "quadrupole_coupling_size_MHz": 51.9, "highest_NQR_line_MHz": 27.1}}}, "structure": {"cell": {"a": 7.163, "c": 19.322}, "sites": [["Na", "3a", 0, 0, 0], ["Li", "3a", 0, 0, 0.199], ["Li", "3a", 0, 0, 0.7018], ["Np", "3a", 0, 0, 0.505], ["Br", "9b", 0.0341, 0.3419, 0.7712], ["Br", "9b", 0.0409, 0.7005, 0.2701]], "relaxed_in": "r²SCAN+U (U = 1 eV on Np)", "starting_structure": "a calculated one from the Alexandria database"}, "ground_state": {"method": "r²SCAN+U", "program": "dft", "energy_above_hull_meV_per_atom": 38, "magnetic_order": "ferromagnetic", "kind_of_order_is_decided_in_this_method": false}, "notes_on_the_results": {"notes": ["In 10²¹ V/m², Vzz comes out as +9.98 (asymmetry 0.00) at Np. That isn't given as a value, since the f shell may be partly filled, and this calculation can't be relied on for which of its orbitals are filled.", "By Löwdin's projections, Br1's p orbital along the axis of Vzz holds 1.89 electrons, and the two across it 1.83 each on average; Br2's p orbital along the axis of Vzz holds 1.89 electrons, and the two across it 1.83 each on average. These counts move charge from anions to cations, so they compare only between sites with like neighbours, and to about 0.03 electron. In our tests an imbalance of under 0.2 electron followed the gradient poorly.", "Where the asymmetry is near 1, Vzz's sign and axis say little.", "The remaining notes are on the crystal's structure and ground state.", "The magnetic order is undecided, since the lowest states are too close to rank with confidence. The spins lie 7.2 Å or more apart and hardly couple, so they would be paramagnetic at all but the lowest temperatures.", "The electrons with a U may settle in several states, and this is the lowest that a search found in this cell."]}, "run_times": {"this_property": ["r²SCAN+U single point with electric field gradients (10 atoms, 162 k-points, spin-polarised): 42 s on 16 vCPUs (Intel Xeon).", "r²SCAN+U single point (10 atoms, 162 k-points, spin-polarised): 28 s on 16 vCPUs (Intel Xeon).", "Together these used 19 vCPU-minutes."]}}